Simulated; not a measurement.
{"formula": "Ta2Nb4C3P3", "space_group": "C2/c", "property": "plasma frequency and Fermi velocity", "method": {"name": "r²SCAN", "program": "The DFT code and BoltzTraP2 26.3.1", "known_error": "In our tests on 28 metals, its plasma frequencies missed the measured ones by 13% in the median and were mostly too high, most of all in the magnets Fe and FeSn, at 1.7 and 2.6 times the measured."}, "notes": ["The sums over the Fermi surface are at 300 K, without spin–orbit coupling. The plasma frequency is Drude's, unscreened. All electrons are taken to have one mean free path λ, which isn't calculated. Correlations that make electrons heavier are left out."], "caution": "Some of these results are doubtful; see the notes after them.", "values": {"plasma_frequency_eV": 4.7, "rms_fermi_velocity_1e5_m_per_s": 6.06, "resistivity_times_mean_free_path_1e-16_ohm_m2": 14.1, "lowest_plasma_frequency_eV": 4.61, "highest_plasma_frequency_eV": 4.79, "resistivity_times_mean_free_path_along_best_axis_1e-16_ohm_m2": 14.0, "resistivity_times_mean_free_path_along_worst_axis_1e-16_ohm_m2": 14.2}, "structure": {"cell": {"a": 9.908, "b": 5.723, "c": 11.978, "beta": 106}, "sites": [["Ta", "8f", 0.0516, 0.0847, 0.9007], ["Nb", "8f", 0.1166, 0.4199, 0.0994], ["Nb", "8f", 0.2152, 0.415, 0.4006], ["C", "4c", 0.25, 0.25, 0], ["C", "8f", 0.0813, 0.244, 0.5001], ["P", "4e", 0, 0.5837, 0.25], ["P", "8f", 0.1664, 0.0834, 0.2496]], "relaxed_in": "r²SCAN", "starting_structure": "a calculated one from the Open Quantum Materials Database"}, "ground_state": {"method": "r²SCAN", "program": "dft", "energy_above_hull_meV_per_atom": 31, "magnetic_order": "none"}, "notes_on_the_results": {"notes": ["The plasma frequency is 4.79 eV at 3° from c, 4.69 at 3° from the normal to the bc plane and 4.61 along b, with a root mean square of 4.70. On their own k-mesh, these sums have 0.31 states per eV and atom at the Fermi level.", "The resistivity times λ is 14.0 × 10⁻¹⁶ Ω m² at 10° from [10−1], 14.1 along [101] and 14.2 along b, with a harmonic mean of 14.1.", "A check of the slopes at some points suggests that the interpolation makes the plasma frequency about 4% too low."]}, "run_times": {"this_property": ["r²SCAN single point with band energies, 26 runs (24 atoms, 144 k-points): from 11 s (bands at 72 k-points) to 86 s (bands at 979 k-points) on 16 vCPUs (AMD EPYC), summing to 27 min.", "BoltzTraP2, band interpolation and Boltzmann transport, 4 runs (24 atoms, 10 bands): from 5 s (481 irreducible k-points) to 12 s (1,392 irreducible k-points) on 4 vCPUs (AMD EPYC), summing to 37 s.", "BoltzTraP2, band interpolation and Boltzmann transport, 2 runs (24 atoms, 10 bands): 36 s (3,944 irreducible k-points) and 5.7 min (11,750 irreducible k-points) on 32 vCPUs (AMD EPYC).", "Together these used 11 vCPU-hours."]}}